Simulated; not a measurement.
{"formula": "TlAg2LaCl6", "space_group": "R3", "property": "relaxed structure and formation energy", "method": {"name": "r²SCAN+rVV10", "program": "our DFT code"}, "notes": ["DFT took every step of the relaxation. No distortion of lower symmetry was looked for, except any that an order of spins or orbitals brings, so the crystal may be unstable against one.", "The values with spin–orbit coupling rest on a further run, with no atom moved. All the others leave it out. In our tests on six compounds, our DFT code and VASP differed by 0.01 eV per atom on average in the coupling's effect on the formation energy.", "The hull is built from a list of measured and predicted phases of these elements, in the same method. Most of those were relaxed by a learned potential and then loosely by DFT, which in a few left the potential's cell as it was.", "In our tests the cohesive energies of 22 transition metals missed by 0.4 eV per atom on average, and a compound carries its elements' errors in proportion.", "Without spin–orbit coupling, which lowers free atoms of Tl, Pb, Bi and Po, the cohesive energy is too high.", "A label such as Ag1 counts that element's sites, in the structure's order.", "Our list of phases has no other structure of this formula, so none was compared.", "r²SCAN+rVV10 puts Cu's and Ag's filled d levels too high, so such a compound's gap is typically 1 to 2 eV too narrow, and can close."], "caution": "Some of these results are doubtful; see the notes after them.", "structure": {"cell": {"a": 7.129, "c": 19.015}, "sites": [["Tl", "3a", 0, 0, 0], ["Ag", "3a", 0, 0, 0.2034], ["Ag", "3a", 0, 0, 0.7187], ["La", "3a", 0, 0, 0.5221], ["Cl", "9b", 0.0197, 0.6842, 0.7895], ["Cl", "9b", 0.0879, 0.3419, 0.2873]], "relaxed_in": "r²SCAN+rVV10", "before_relaxation": {"source": "a calculated one from the Alexandria database", "space_group": "P1", "cell": {"a": 7.43, "b": 7.434, "c": 7.837, "alpha": 62.42, "beta": 61.99, "gamma": 60.25}, "sites": [["Tl", "1a", 0, 0, 0], ["Ag", "1a", 0.3077, 0.2966, 0.0949], ["Ag", "1a", 0.7464, 0.7577, 0.7449], ["La", "1a", 0.5066, 0.5082, 0.481], ["Cl", "1a", 0.1084, 0.6869, 0.7618], ["Cl", "1a", 0.2664, 0.5538, 0.2704], ["Cl", "1a", 0.4397, 0.1162, 0.776], ["Cl", "1a", 0.5602, 0.9047, 0.2781], ["Cl", "1a", 0.6787, 0.4441, 0.7701], ["Cl", "1a", 0.9088, 0.2668, 0.272]]}}, "values": {"formation_energy_eV_per_atom": -1.587, "energy_above_hull_meV_per_atom": 83, "cohesive_energy_eV_per_atom": 3.67, "band_gap_eV": 2.99, "gap_is_direct": false, "least_direct_gap_eV": 3.01, "density_g_per_cm3": 4.59, "volume_Å3_per_atom": 27.9, "magnetic_order": "none", "formation_energy_with_spin_orbit_eV_per_atom": -1.567, "band_gap_with_spin_orbit_eV": 2.96, "least_direct_gap_with_spin_orbit_eV": 2.96, "dimensions_of_bonding": 3, "is_polar": true, "nearest_neighbours_Å": {"Ag–Cl": 2.69, "La–Cl": 2.81, "Tl–Cl": 3.1}, "neighbours": {"Tl": "6 Cl (3 at 3.10 and 3 at 3.28 Å) [TlCl₆ octahedron, angles 75 to 112°]", "Ag1": "6 Cl (3 at 2.71 and 3 at 2.76 Å) [AgCl₆ octahedron, angles 83 to 97°]", "Ag2": "6 Cl (3 at 2.69 and 3 at 2.80 Å) [AgCl₆ octahedron, angles 81 to 97°]", "La": "6 Cl at 2.81 Å [LaCl₆ octahedron, angles 80 to 102°]", "Cl1": "2 Ag at 2.69 and 2.76 Å, 1 La at 2.81 Å and 1 Tl at 3.28 Å", "Cl2": "2 Ag at 2.71 and 2.80 Å, 1 La at 2.81 Å and 1 Tl at 3.10 Å"}, "shortest_distances_of_other_pairs_Å": {"Ag–La": 3.74, "Tl–Ag": 3.87}, "lowest_mixture_of_other_formulas": [{"formula": "TlLaCl4", "space_group": "Pnma", "share_of_atoms": 0.6, "formation_energy_eV_per_atom": -2.336, "structure_is_from": "Alexandria"}, {"formula": "AgCl", "space_group": "Fm-3m", "share_of_atoms": 0.4, "formation_energy_eV_per_atom": -0.673, "structure_is_from": "the Materials Project"}], "energy_above_that_mixture_meV_per_atom": 83}, "notes_on_the_results": {"notes": ["The crystal's relaxation began in space group P1 with 10 atoms in the primitive cell, and ended within 0.03 Å of the higher symmetry of space group R3.", "Through its 6 Cl, Tl shares a face with 1 Ag, edges with 3 Ag, and corners with 3 Ag and 6 La. Through its 6 Cl, Ag1 shares a face with 1 Tl, edges with 3 La, and corners with 3 Tl and 6 Ag (Ag–Cl–Ag 134 to 155°). Through its 6 Cl, Ag2 shares a face with 1 La, edges with 3 Tl, and corners with 6 Ag (Ag–Cl–Ag 134 to 155°) and 3 La. Through its 6 Cl, La shares a face with 1 Ag, edges with 3 Ag, and corners with 6 Tl and 3 Ag.", "Started from a learned potential's guess instead, DFT relaxes the crystal into another form, which isn't clearly lower.", "The formation energy is relative to hcp Tl, fcc Ag, double hcp La and Cl₂ molecules.", "No moments survive from a start with parallel spins.", "The band gap is indirect, from the zone-boundary point k = (0, 0.5, 1) to Γ. The least direct gap lies at a point near k = (0, 0, 0.17). Here k is in the reciprocal axes of the conventional cell."], "on_the_method": {"known_error": "On compounds with a large volume per atom in our tests, it missed measured formation enthalpies by 0.06 eV per atom and volumes by 1.7% on average. Its competing phases and elements may have used any of our builds. Put on one zero, their energies agreed within 0.13 meV per atom in nine of ten, but about one magnetic run in fifty ended in another state."}}, "run_times": {"relaxation_and_ground_state": ["The learned potential PET-MAD, first guess at the structure, which DFT may not use (10 atoms): 13 s on 4 vCPUs (AMD EPYC).", "Our DFT code, r²SCAN+rVV10 single point (10 atoms, 48 k-points, spin-polarised): 11 s on 16 vCPUs (Intel Xeon).", "Our DFT code, r²SCAN+rVV10 single point, 2 runs (10 atoms, 3×3×3 k-mesh): 5 s and 12 s (spin-polarised) on 4 vCPUs (AMD EPYC).", "Our DFT code, r²SCAN+rVV10 relaxation, 5 runs (10 atoms): from 13 s (3×3×3 k-mesh, 8 steps) to 21 s (168 k-points, 2 steps) on 16 vCPUs, summing to 87 s.", "Our DFT code, r²SCAN+rVV10 single point with band energies, 2 runs (10 atoms, 48 k-points): 5 s (bands at 28 k-points) and 19 s (bands at 113 k-points) on 16 vCPUs.", "Our DFT code, r²SCAN+rVV10 single point with band energies (10 atoms, 48 k-points, bands at 15 k-points): 9 s on 4 vCPUs (AMD EPYC).", "Our DFT code, r²SCAN+rVV10+SOC single point with band energies (10 atoms, 3×3×3 k-mesh, bands at 13 k-points): 50 s on 16 vCPUs (Intel Xeon).", "Together these used 48 vCPU-minutes."]}}